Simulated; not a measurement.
{"formula": "CaCo2Ga3", "space_group": "Cmcm", "property": "surface energy and work function", "of": {"face": "(0 0 1)", "terminations": ["CaGa3, with 2 Co at 1.24 Å beneath it as cut", "2 Co, with CaGa3 at 1.24 Å beneath it as cut"]}, "method": {"name": "r²SCAN on a slab", "program": "dft", "known_error": "In our r²SCAN tests on four faces of Fe and Ni, work functions were 0.25 to 1.0 eV too low, and Fe's mean surface energy matched measurement; other magnets' are untested."}, "notes": ["The slab was started in the crystal's magnetic order, and no other was tried at the face.", "The surface stress is rough: in our test on one face of a metal, it went from 0.8 to 1.9 N/m with the mesh and the thickness.", "The moments are sizes, for each element's outermost atoms, however deep those lie. Each is within a sphere whose radius is about 0.4 of its atom's shortest bond, so a change in that bond at the face changes the value by that alone.", "The cut breaks 15.1 Ca–Ga (3.15 to 3.35 Å), 15.1 Co–Ga (2.40 to 2.54 Å), 7.6 Ga–Ga (2.64 to 2.75 Å), 5.0 Ca–Co (3.34 Å), 5.0 Co–Co (2.47 Å) and 2.5 Ca–Ca (3.62 Å) bonds per nm², for the two new faces together.", "The slab's two sides differ, so its energy and stress are their means, and any pair of numbers is in the order of the terminations.", "The slab is bare and stoichiometric. A learned potential (PET-OMat) chose its cut and starting positions, from which r²SCAN relaxed it, with its middle held. A reconstruction may have been missed, and no other thickness was tried.", "The remaining notes are on the crystal's structure and ground state.", "r²SCAN puts the magnetic metals Cr, Fe and Co too low in energy beside many of their compounds, so one that has been made can seem unstable, most of all where that element is among its competing phases.", "r²SCAN can give a metal moments that are too large, or that the real one lacks, and can choose the wrong order."], "structure": {"cell": {"a": 9.813, "b": 8.093, "c": 4.949}, "sites": [["Ca", "4c", 0, 0.1635, 0.25], ["Co", "8e", 0.2862, 0, 0], ["Ga", "4c", 0, 0.5574, 0.25], ["Ga", "8g", 0.1922, 0.7724, 0.25]], "relaxed_in": "r²SCAN", "starting_structure": "a calculated one from the Materials Project", "slab": {"atoms": 72, "thickness_A": 14.8, "surface_cell": {"a": 8.09, "b": 9.81, "gamma": 90.0}}}, "values": {"mean_surface_energy_J_per_m2": 1.52, "work_function_eV": [3.19, 3.65], "mean_tensile_surface_stress_averaged_over_directions_N_per_m": 0.8, "outer_atoms_move_out_from_slab_middle_A": [{"Ca": -0.06, "Ga": -0.13}, {"Co": -0.17}], "moment_within_spheres_of_topmost_atoms_μB": [{"Co": 0.96}, {"Co": 1.81}], "their_moment_within_spheres_in_the_crystal_μB": [{"Co": 1.46}, {"Co": 1.46}]}, "ground_state": {"method": "r²SCAN", "program": "dft", "energy_above_hull_meV_per_atom": 25, "magnetic_order": "antiferromagnetic"}, "notes_on_the_results": {"notes": ["Another cut of this face gives 1.48 J/m²."]}, "run_times": {"this_property": ["The learned potential PET-OMat, first guess at the structure, which DFT may not use (24 atoms): 13 s on 4 vCPUs (AMD EPYC).", "The learned potential PET-OMat, screening and relaxations of candidate slabs, 4 runs: from 10 s (at most 101 atoms) to 6.1 min (at most 96 atoms, 9 faces) on 16 vCPUs (AMD EPYC), summing to 10 min.", "r²SCAN relaxation in a fixed cell, 6 runs (spin-polarised, cell with vacuum): from 1.7 min (48 atoms, 24 k-points, 5 steps) to 5.0 min (72 atoms, 20 k-points, 7 steps) on 16 vCPUs (AMD EPYC), summing to 21 min.", "r²SCAN single point, 9 runs (spin-polarised): from 73 s (24 atoms, 539 k-points) to 6.0 min (72 atoms, 42 k-points, cell with vacuum) on 16 vCPUs (AMD EPYC), summing to 30 min.", "Together these used 16 vCPU-hours.", "These runs were for 6 cuts of its faces together."]}}